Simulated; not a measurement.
{"formula": "CaNbRu", "space_group": "P4/nmm", "property": "magnetic ground state among collinear orders", "method": {"name": "r²SCAN", "program": "dft", "known_error": "On metals with no moment on V to Ni or in an f shell in our tests, it told rightly whether a magnet has a net moment or is an antiferromagnet in 4 of 7, gave moments to 7 of 18 that have no magnetic order, and made weak magnets' moments several times too large. Its competing phases and elements may have used any of our builds. Put on one zero, their energies agreed within 0.13 meV per atom in nine of ten, but about one magnetic run in fifty ended in another state."}, "notes": ["The moments are spins alone, and a site's is that within a sphere whose radius is about 0.4 of its atom's shortest bond."], "caution": "Some of these results are doubtful; see the notes after them.", "values": {"magnetic_order": "ferromagnetic", "kind_of_order_is_decided_in_this_method": true, "net_moment_μB_per_formula_unit": 0.4, "magnetisation_T": 0.067, "site_moments_μB": {"Ca": 0.05, "Nb": 0.07, "Ru": 0.08}, "spin_polarisation_at_fermi_level_percent": -3, "list_of_orders": [{"order": "parallel spins", "energy_meV_per_magnetic_atom": 0}, {"order": "no moments", "energy_meV_per_magnetic_atom": 4.7}]}, "structure": {"origin_choice": 2, "cell": {"a": 4.419, "c": 7.109}, "sites": [["Ca", "2c", 0.25, 0.25, 0.354], ["Nb", "2a", 0.75, 0.25, 0], ["Ru", "2c", 0.25, 0.25, 0.822]], "relaxed_in": "r²SCAN", "starting_structure": "a calculated one from the Alexandria database"}, "ground_state": {"method": "r²SCAN", "program": "dft", "energy_above_hull_meV_per_atom": 104}, "notes_on_the_results": {"notes": ["By their coarse meshes of k-points, the list's energies can be several meV off.", "The polarisation is averaged over about 0.1 eV, and is negative since it favours the minority spin.", "DFT often gives a metal weak moments that the real one lacks, so this one's may not be real.", "This is the lowest state found from seven collinear starts. The list's distances and energies, per Nb or Ru atom, are from rougher runs with fewer k-points, on the structure relaxed from parallel spins. With the full k-points, and relaxed only where that promised a gain, the best other state lies 4.0 meV per Nb or Ru atom higher."]}}